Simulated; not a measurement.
{"formula": "PrIrGe", "space_group": "Pnma", "property": "Bader charges", "method": {"name": "r²SCAN, with Bader's analysis of the density", "program": "our DFT code", "known_error": "In our tests on ten compounds of lanthanides with 4f in the core, our DFT code's charge on the lanthanide was 0.03 to 0.08 e higher than VASP's, and no other element's differed by more."}, "notes": ["A Bader charge is not an oxidation state: in a salt it's usually smaller, and in an alloy it also counts how the atoms share the space.", "Our own script averages the atoms' charges, and gives any maximum of the density on a bond between two like atoms of a non-metal or metalloid to those atoms.", "Electrons between the atoms, as in an electride, count as an atom's unless the density has a maximum there.", "The values leave out spin–orbit coupling.", "The remaining notes are on the crystal's structure and ground state.", "Pr is calculated as trivalent, with its 4f electrons held in the core, so their moment and levels are left out. Its PAW file is pslibrary's, regenerated with an added f projector that was set by agreement with VASP.", "The ground state's values with spin–orbit coupling are our DFT code's without it, plus the changes that VASP finds in r²SCAN, since our DFT code can't add it with our PAW files that hold 4f electrons in the core."], "values": {"mean_charges_e": {"Pr": 1.46, "Ir": -1.29, "Ge": -0.17}, "mean_basin_volumes_Å3": {"Pr": 19.5, "Ir": 23.5, "Ge": 17.4}}, "structure": {"cell": {"a": 7.38, "b": 4.496, "c": 7.292}, "sites": [["Pr", "4c", 0.0177, 0.25, 0.1784], ["Ir", "4c", 0.3554, 0.25, 0.9275], ["Ge", "4c", 0.1941, 0.25, 0.6095]], "relaxed_in": "r²SCAN", "starting_structure": "a calculated one from the Materials Project"}, "ground_state": {"method": "r²SCAN", "program": "our DFT code", "energy_above_hull_meV_per_atom": 25, "magnetic_order_without_4f_moments": "none"}, "notes_on_the_results": {"notes": ["The remaining notes are on the crystal's structure and ground state.", "The crystal lies 25 meV per atom above another structure of this formula, one built by analogy with a form of LaIrGe, in space group I4_1md."]}, "run_times": {"this_property": ["Our DFT code, r²SCAN single point with Bader charges (12 atoms, 350 k-points): 63 s on 4 vCPUs (AMD EPYC)."]}}